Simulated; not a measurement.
{"formula": "LaNiPdSnSb", "space_group": "P4/nmm", "property": "relaxed structure and formation energy", "method": {"name": "r²SCAN", "program": "dft", "known_error": "On compounds other than oxides and halides in our tests, it missed measured formation enthalpies by 0.06 eV per atom and volumes by 1.6% on average. Its competing phases and elements may have used any of our builds. Put on one zero, their energies agreed within 0.13 meV per atom in nine of ten, but about one magnetic run in fifty ended in another state."}, "notes": ["A learned potential took the relaxation's first steps, and DFT finished it. No distortion of lower symmetry was looked for, except any that an order of spins or orbitals brings, so the crystal may be unstable against one.", "The values with spin–orbit coupling rest on a further run, with no atom moved. All the others leave it out.", "The hull is built from a list of measured and predicted phases of these elements, in the same method. Most of those were relaxed by a learned potential and then loosely by DFT, which in a few left the potential's cell as it was.", "In our tests the cohesive energies of 22 transition metals missed by 0.4 eV per atom on average, and a compound carries its elements' errors in proportion.", "The states at the Fermi level are averaged over about 0.1 eV.", "Our list of phases has no other structure of this formula, so none was compared.", "r²SCAN puts grey tin, the reference for Sn, about 0.1 eV per atom too far below white tin, the metal (against the real difference in Mehl et al., arXiv:2010.07168). So a metal's formation energy can be about 0.1 eV too high for each Sn atom, as our fit to measured intermetallics also finds, with a wide scatter. That changes its energy above the hull only where elemental Sn is a competing phase."], "values": {"formation_energy_eV_per_atom": -0.832, "energy_above_hull_meV_per_atom": 21, "cohesive_energy_eV_per_atom": 4.53, "band_gap_eV": 0.0, "states_at_fermi_level_per_eV_per_atom": 0.42, "unenhanced_sommerfeld_coefficient_mJ_per_K2_per_mol_of_atoms": 0.99, "density_g_per_cm3": 8.43, "volume_Å3_per_atom": 21.46, "magnetic_order": "none", "formation_energy_with_spin_orbit_eV_per_atom": -0.829, "band_gap_with_spin_orbit_eV": 0.0, "states_at_fermi_level_with_spin_orbit_per_eV_per_atom": 0.42, "dimensions_of_bonding": 3, "is_polar": false, "nearest_neighbours_Å": {"Ni–Sb": 2.55, "Pd–Sb": 2.64, "Pd–Sn": 2.7, "La–Ni": 3.33}, "neighbours": {"La": "4 Ni at 3.33 Å, 4 Sb at 3.38 Å, 4 Pd at 3.45 Å and 4 Sn at 3.69 Å [1 more Sb at 3.72 Å]", "Ni": "4 Sb at 2.55 Å, 4 Ni at 3.15 Å and 4 La at 3.33 Å", "Pd": "1 Sb at 2.64 Å, 4 Sn at 2.70 Å and 4 La at 3.45 Å", "Sn": "4 Pd at 2.70 Å, 4 Sn at 3.15 Å and 4 La at 3.69 Å [distorted cuboctahedron]", "Sb": "4 Ni at 2.55 Å, 1 Pd at 2.64 Å and 4 La at 3.38 Å [1 more La at 3.72 Å]"}, "lowest_mixture_of_other_formulas": [{"formula": "LaPdSb", "space_group": "P6_3/mmc", "share_of_atoms": 0.5, "formation_energy_eV_per_atom": -1.268, "structure_is_from": "the Materials Project"}, {"formula": "Ni6Sn5", "space_group": "C2/c", "share_of_atoms": 0.367, "formation_energy_eV_per_atom": -0.226, "structure_is_from": "our own calculations"}, {"formula": "LaSb", "space_group": "Fm-3m", "share_of_atoms": 0.067, "formation_energy_eV_per_atom": -1.534, "structure_is_from": "the Materials Project"}, {"formula": "PdSn", "space_group": "Pnma", "share_of_atoms": 0.067, "formation_energy_eV_per_atom": -0.503, "structure_is_from": "the Materials Project"}], "energy_above_that_mixture_meV_per_atom": 21}, "structure": {"origin_choice": 2, "cell": {"a": 4.45, "c": 10.837}, "sites": [["La", "2c", 0.25, 0.25, 0.2285], ["Ni", "2a", 0.75, 0.25, 0], ["Pd", "2c", 0.25, 0.25, 0.6416], ["Sn", "2b", 0.75, 0.25, 0.5], ["Sb", "2c", 0.25, 0.25, 0.8851]], "relaxed_in": "r²SCAN", "before_relaxation": {"source": "a calculated one from the Open Quantum Materials Database", "space_group": "P4/nmm", "origin_choice": 2, "cell": {"a": 4.476, "c": 10.874}, "sites": [["La", "2c", 0.25, 0.25, 0.2288], ["Ni", "2a", 0.75, 0.25, 0], ["Pd", "2c", 0.25, 0.25, 0.6423], ["Sn", "2b", 0.75, 0.25, 0.5], ["Sb", "2c", 0.25, 0.25, 0.8847]]}}, "notes_on_the_results": {"notes": ["The formation energy is relative to double hcp La, ferromagnetic fcc Ni, fcc Pd (ferromagnetic in r²SCAN, unlike the real metal; the moments lower that metal by about 10 meV per Pd atom), grey Sn and rhombohedral Sb.", "No lower state came from starting with parallel or opposed spins."]}, "run_times": {"relaxation_and_ground_state": ["The learned potential PET-OMat, first guess at the structure, which DFT may not use (10 atoms): 9 s on 4 vCPUs (AMD EPYC).", "r²SCAN single point, 8 runs: from 12 s (10 atoms, 144 k-points, light settings) to 45 s (20 atoms, 72 k-points, spin-polarised, light settings) on 4 vCPUs (AMD EPYC), summing to 3.0 min.", "r²SCAN single point, 2 runs (20 atoms, 72 k-points, spin-polarised, light settings): 17 to 21 s each on 16 vCPUs (AMD EPYC).", "r²SCAN relaxation, 2 runs (10 atoms, 5 steps): 11 s (196 k-points) and 14 s (384 k-points) on 16 vCPUs (AMD EPYC).", "r²SCAN single point with band energies (10 atoms, 200 k-points, bands at 121 k-points): 11 s on 16 vCPUs (AMD EPYC).", "r²SCAN single point with density of states (10 atoms, 147 k-points, 1,176-point k-mesh for the density of states): 8 s on 16 vCPUs (AMD EPYC).", "r²SCAN+SOC single point with density of states (10 atoms, 147 k-points, 1,176-point k-mesh for the density of states): 34 s on 16 vCPUs (AMD EPYC).", "Together these used 44 vCPU-minutes."]}}